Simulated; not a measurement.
{"material": "amorphous Hf₄₄La₂₉Zr₂₇ oxide", "family": "amorphous high-κ oxides", "design": {"base": "Hf", "second": "Zr", "second_percent": 27, "third": "La", "third_percent": 29, "fourth": null, "fourth_percent": 0, "nitrogen": 0}, "nominal_atomic_percent": {"Hf": 15.41, "La": 10.16, "O": 64.97, "Zr": 9.46}, "method": "One cell of this glass, which learned potentials quenched from the melt and DFT then relaxed. One cell's values scatter about the glass's. Springs kept the hot anions from pairing. So fast a quench leaves more disorder than a real glass has, and the composition may really crystallise or unmix. VASP then calculated the cells in r²SCAN+rVV10 at one k-point, without spin. A cell counts as relaxed if no force is over 0.15 eV/Å. A learned potential proposes how the ions follow a strain or a field, and directions in which it slides are pinned. That can leave one cell's modulus a fifth too high. The moduli are Voigt's averages, an upper bound. Neighbours are counted within 1.32 times the cation's usual distance to its three nearest anions, and their means are over the cations. The mean bond length averages each kind of bond's median. The formation energy is from the elements' crystals and molecules, whose runs had their own cutoff and k-meshes, with no correction. The electrons' responses are plain r²SCAN's. The spectrum is of independent electrons on a finer mesh, with the empty bands raised by HSE06's shift. Tauc's line is fitted where α is 30,000 to 200,000 per cm, and no gap is given where it ends well below the cells' lowest transitions. The index is at 633 nm, from ε∞ in a finite field, with that spectrum's dispersion.", "check_against_measurements": {"summary": "Against measurements on dense films and bulk glasses of oxides and oxynitrides, this method's mean error, and its root-mean-square error in a change, were: density 1% low and 5% (45 cases); Young's modulus 18% low and 21% (29 cases); index 1% high and 3% (34 cases); dielectric constant κ 3% low and 37% (76 cases); Tauc gap 13% low and 23% (31 cases, and 1 with no value). Over amorphous materials of all sorts, they were 1% high and 2% for 50 bond lengths, and 1% high and 13% for 53 coordination numbers. No formation energy or thermal conductivity was compared.", "properties": {"density": {"bar": "met", "least_change_taken_as_resolved": "12%"}, "Young's modulus": {"bar": "missed, with an error in a change of 21% (23% among films), against a bar of 11% and 64% for predicting no change", "least_change_taken_as_resolved": "26%"}, "refractive index": {"bar": "missed, with an error in a change of 4.1% among films, against a bar of 3.5% and 19% for predicting no change", "least_change_taken_as_resolved": "7%"}, "dielectric constant κ": {"bar": "missed, with an error in a change of 37% (45% among films), against a bar of 15% and 90% for predicting no change", "least_change_taken_as_resolved": "57%"}, "Tauc gap": {"bar": "missed, with an error in a change of 23%, against a bar of 9% and 39% for predicting no change", "least_change_taken_as_resolved": "26%"}, "mean bond length": {"bar": "missed, with an error in a change of 2.7% among films, against a bar of 2% and 22% for predicting no change", "least_change_taken_as_resolved": "4%"}, "mean coordination number": {"bar": "missed, with an error in a change of 13% (15% among films), against a bar of 10% and 69% for predicting no change", "least_change_taken_as_resolved": "17%"}}}, "atoms_in_the_cell": {"Hf": 15, "La": 10, "O": 65, "Zr": 10}, "density_g_per_cm3": 7.278, "youngs_modulus_gpa": 97.368, "mean_coordination": 6.457, "mean_bond_length_angstrom": 2.22, "formation_energy_ev_per_atom": -3.74, "bulk_modulus_gpa": 83.93, "shear_modulus_gpa": 37.259, "failures": [], "structure_from_the_learned_potential": {"cubic_cell_side_angstrom": 11.163, "positions_angstrom": {"Hf": [[8.487, 7.115, 3.43], [8.209, 8.759, 0.771], [8.321, 3.264, 2.214], [10.54, 0.342, 1.257], [5.176, 9.068, 2.397], [0.79, 10.048, 6.926], [6.058, 5.758, 1.98], [8.757, 5.402, 10.774], [8.029, 4.429, 7.573], [6.754, 9.275, 5.34], [2.677, 0.207, 1.408], [9.43, 10.328, 9.109], [10.857, 4.625, 4.805], [4.439, 4.911, 7.59], [0.97, 0.841, 9.407]], "La": [[0.38, 8.921, 3.545], [2.51, 2.529, 6.616], [3.412, 9.6, 8.989], [6.024, 0.981, 7.308], [5.225, 3.383, 10.637], [0.237, 4.715, 8.553], [9.403, 1.659, 6.217], [6.774, 7.778, 8.683], [0.393, 8.0, 11.147], [5.022, 2.807, 3.727]], "O": [[8.909, 6.123, 8.42], [9.839, 9.845, 0.103], [1.847, 4.427, 2.212], [6.844, 7.681, 1.98], [4.573, 5.311, 3.376], [7.694, 7.436, 5.7], [7.764, 11.109, 5.429], [2.274, 8.704, 7.127], [4.122, 6.639, 6.339], [1.326, 2.802, 9.637], [4.692, 4.098, 5.657], [5.456, 7.958, 4.266], [7.436, 2.743, 6.66], [9.225, 3.456, 0.316], [1.62, 5.285, 4.738], [9.983, 10.96, 3.165], [2.133, 0.459, 7.799], [8.204, 0.707, 8.492], [10.165, 6.668, 4.445], [10.702, 5.741, 10.566], [0.305, 3.081, 6.003], [3.194, 1.174, 3.23], [4.54, 10.594, 0.979], [5.857, 9.519, 7.106], [9.601, 3.141, 8.372], [8.116, 7.298, 10.646], [3.232, 9.723, 2.859], [4.266, 7.214, 1.704], [10.657, 0.364, 7.643], [4.26, 1.195, 5.688], [2.416, 4.854, 7.436], [5.606, 10.451, 3.945], [9.806, 3.597, 3.512], [8.744, 1.315, 1.613], [7.298, 2.002, 3.617], [3.144, 4.848, 10.866], [4.967, 0.185, 9.219], [5.815, 5.617, 0.046], [7.605, 9.792, 10.111], [10.241, 0.934, 10.308], [6.808, 1.597, 10.751], [9.45, 4.947, 6.219], [5.183, 8.616, 10.336], [8.267, 5.446, 1.624], [2.227, 7.689, 4.428], [0.949, 10.197, 1.59], [2.28, 11.101, 10.549], [6.974, 10.236, 1.595], [0.312, 6.568, 7.153], [4.761, 6.332, 8.948], [3.53, 2.209, 0.766], [4.589, 3.049, 8.306], [6.262, 3.665, 1.836], [6.42, 5.523, 7.051], [10.723, 8.9, 5.887], [1.57, 10.758, 5.17], [9.658, 7.904, 1.916], [1.312, 7.264, 1.945], [7.51, 4.079, 9.589], [7.175, 5.54, 3.842], [0.938, 1.609, 1.158], [8.941, 8.8, 7.913], [8.152, 9.097, 3.768], [2.441, 7.799, 10.195], [0.34, 9.747, 9.075]], "Zr": [[2.143, 6.818, 6.218], [4.045, 6.773, 10.785], [7.952, 0.078, 3.256], [8.616, 2.215, 9.95], [1.963, 3.39, 0.564], [2.552, 6.164, 2.995], [6.029, 10.881, 10.787], [5.675, 6.07, 5.13], [9.626, 7.267, 6.653], [3.46, 10.874, 4.509]]}}, "structure_relaxed_by_dft": {"cubic_cell_side_angstrom": 11.115, "positions_angstrom": {"Hf": [[8.462, 7.041, 3.384], [8.179, 8.712, 0.753], [8.273, 3.228, 2.19], [10.494, 0.341, 1.248], [5.145, 9.026, 2.361], [0.791, 10.048, 6.856], [6.031, 5.716, 1.961], [8.727, 5.357, 10.699], [8.034, 4.394, 7.518], [6.745, 9.204, 5.313], [2.649, 0.252, 1.436], [9.411, 10.286, 9.061], [10.856, 4.592, 4.704], [4.443, 4.88, 7.581], [0.963, 0.912, 9.325]], "La": [[0.365, 8.885, 3.511], [2.521, 2.568, 6.411], [3.34, 9.598, 8.973], [6.012, 0.98, 7.277], [5.139, 3.333, 10.635], [0.237, 4.68, 8.475], [9.373, 1.645, 6.087], [6.745, 7.736, 8.637], [0.375, 7.933, 11.085], [5.007, 2.732, 3.678]], "O": [[8.878, 6.075, 8.406], [9.818, 9.785, 0.076], [1.593, 4.433, 2.335], [6.832, 7.628, 1.96], [4.532, 5.24, 3.347], [7.687, 7.377, 5.672], [7.738, 11.038, 5.398], [2.346, 8.771, 7.01], [4.137, 6.627, 6.33], [1.288, 2.854, 9.705], [4.627, 4.051, 5.64], [5.45, 7.896, 4.227], [7.428, 2.744, 6.567], [9.192, 3.433, 0.314], [1.654, 5.266, 4.795], [9.934, 10.927, 3.16], [2.098, 0.554, 7.699], [8.155, 0.695, 8.462], [10.158, 6.607, 4.392], [10.681, 5.679, 10.519], [0.311, 3.039, 5.913], [3.155, 1.155, 3.282], [4.507, 10.612, 0.995], [5.855, 9.462, 7.079], [9.563, 3.109, 8.323], [8.076, 7.243, 10.601], [3.213, 9.667, 2.848], [4.261, 7.178, 1.724], [10.579, 0.367, 7.583], [4.288, 1.14, 5.649], [2.421, 4.832, 7.41], [5.599, 10.38, 3.91], [9.726, 3.503, 3.525], [8.67, 1.275, 1.565], [7.262, 1.973, 3.594], [3.098, 4.888, 11.009], [4.92, 0.183, 9.174], [5.793, 5.576, 0.026], [7.593, 9.742, 10.057], [10.208, 0.935, 10.262], [6.747, 1.588, 10.705], [9.534, 4.942, 6.221], [5.172, 8.614, 10.372], [8.237, 5.41, 1.62], [2.225, 7.649, 4.404], [0.946, 10.162, 1.565], [2.266, 0.057, 10.504], [6.926, 10.169, 1.568], [0.369, 6.665, 7.249], [4.702, 6.333, 8.918], [3.458, 2.269, 0.89], [4.618, 3.036, 8.307], [6.234, 3.626, 1.807], [6.401, 5.482, 7.023], [10.679, 8.867, 5.841], [1.506, 10.746, 5.087], [9.639, 7.854, 1.888], [1.337, 7.248, 1.915], [7.471, 4.039, 9.521], [7.144, 5.473, 3.821], [0.892, 1.641, 1.26], [8.93, 8.742, 7.886], [8.134, 9.029, 3.727], [2.432, 7.783, 10.144], [0.401, 9.754, 9.012]], "Zr": [[2.162, 6.819, 6.226], [4.024, 6.761, 10.768], [7.898, 0.046, 3.219], [8.553, 2.19, 9.911], [1.85, 3.428, 0.654], [2.532, 6.131, 2.991], [5.987, 10.808, 10.729], [5.639, 6.008, 5.101], [9.626, 7.233, 6.628], [3.44, 10.754, 4.527]]}}, "run_times": ["melt and quench on the learned potential PET-MAD-S 1.6 (with VASP's single points, to correct its pressure), 6 runs (97 to 100 atoms): 8,115 to 10,746 s each on 4 vCPUs (AMD EPYC).", "r²SCAN+rVV10 relaxation in VASP, 6 runs (97 to 100 atoms): 599 to 1,618 s each on 16 vCPUs (AMD EPYC, Intel Xeon).", "r²SCAN response to a field in VASP, 4 runs (97 to 100 atoms): 1,541 to 3,528 s each on 16 vCPUs (AMD EPYC, Intel Xeon).", "r²SCAN+rVV10 force constants in VASP, 4 runs (97 to 100 atoms): 793 to 1,301 s each on 16 vCPUs (AMD EPYC, Intel Xeon).", "r²SCAN+rVV10 elastic constants in VASP, 5 runs (97 to 100 atoms): 1,467 to 2,037 s each on 16 vCPUs (AMD EPYC, Intel Xeon).", "HSE06 levels in VASP, 4 runs (97 to 100 atoms): 359 to 1,013 s each on 16 vCPUs (AMD EPYC).", "r²SCAN optical spectrum in VASP, 4 runs (97 to 100 atoms): 719 to 1,561 s each on 16 vCPUs (AMD EPYC).", "r²SCAN+rVV10 elastic constants in VASP, with no result: 3,782 s on 16 vCPUs (AMD EPYC)."]}